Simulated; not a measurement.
{"formula": "PdZn15", "space_group": "P-6m2", "property": "optical response and colour of a metal", "method": {"name": "r²SCAN", "program": "dft", "known_error": "In our tests on 21 metals, its reflectance near 633 nm missed the measured one by 4 percentage points in the median, but by 19 to 28 in copper, TiN and AuAl₂, and in an earlier test by 38 in VN."}, "notes": ["The spectrum is that of independent particles, without local fields or spin–orbit coupling. The free electrons' damping isn't calculated, but taken as 0.1 eV. The transitions between bands are smeared by 0.1 eV, and their lifetimes, which would smooth peaks and dips, are left out.", "A reflectance is a flat surface's at normal incidence, and the colour is that of its mirror reflection in daylight. They and ε are means over polarisations. The film is free-standing and has that mean ε, and the sunlight is AM1.5G. The sphere is far smaller than the wavelength, and a value for a range is a mean over photon energy.", "The lowest plasmon is taken as the first energy at which ε₁ rises through zero with an ε₂ under 2, or under 5 if that zero is sharp. The strongest peak of energy loss can lie far higher. Over 8 eV ε₁ often grazes zero, so the plasmon can be many eV wide, and another zero could have counted. Its energy hasn't been tested against measurement."], "structure": {"cell": {"a": 5.489, "c": 8.563}, "sites": [["Pd", "1a", 0, 0, 0], ["Zn", "1b", 0, 0, 0.5], ["Zn", "2h", "1/3", "2/3", 0.2538], ["Zn", "3j", 0.4984, 0.5016, 0], ["Zn", "3k", 0.5007, 0.4993, 0.5], ["Zn", "6n", 0.8334, 0.1666, 0.25]], "relaxed_in": "r²SCAN", "starting_structure": "a calculated one from the Alexandria database"}, "values": {"unscreened_plasma_energy_of_free_electrons_eV": 6.91, "least_unscreened_plasma_energy_over_polarisations_eV": 6.86, "polarisation_of_plasmon_and_onset": "none, as they are those of the mean ε", "lowest_plasmon_eV": 13.33, "interband_onset_eV": null, "reflectance_percent": {"450 nm": 77, "550 nm": 73, "633 nm": 71, "650 nm": 70}, "permittivity_at_633_nm": {"ε1": -13, "ε2": 46}, "interband_ε2": {"0.5 eV": 110, "0.75 eV": 38, "1 eV": 20, "1.25 eV": 23, "1.5 eV": 43, "2 eV": 44, "3 eV": 17, "5 eV": 3.2}, "plasmonic_quality_−ε1/ε2_at_633_nm": 0.28, "colour_CIELAB": {"L*": 88, "a*": 0, "b*": -3, "C*": 3}, "sunlight_absorbed_by_an_opaque_piece_percent": 26, "daylight_through_a_10_nm_film_percent": 8, "width_of_hyperbolic_range_eV": 0.0, "absorption_of_a_small_sphere_in_water_um2_per_um3": {"400 to 700 nm": 6.5, "700 to 1350 nm": 3.5}, "mean_interband_ε2_from_800_to_2500_nm": 38}, "ground_state": {"method": "r²SCAN", "program": "dft", "energy_above_hull_meV_per_atom": 1, "magnetic_order": "none"}, "notes_on_the_results": {"notes": ["The free electrons' plasma energy is 6.91 eV (6.9 across c and 7.0 along c). The mean ε₁ first rises through zero at 1.32 eV, but with an ε₂ of 28 that is too damped to count as a plasmon. The lowest zero that is sharp, or has little loss, is the plasmon at 13.33 eV.", "Up to 8 eV, the mean ε₂ of the transitions between bands has a local peak of 46 at 1.7 eV. It is already over 1 at 0.3 eV, the lowest energy that is looked at, so no onset is given. A clear window, in which it stays under 1 just above the plasmon, is looked for only where the plasmon lies under 5 eV.", "Between 0.5 and 5 eV, a small sphere of it in water absorbs with its most prominent peak at 1.28 eV, where its cross-section for each volume is 5.3 μm² per μm³ and ε is −6.1 + 23i for the polarisation that absorbs most. By 5 eV that cross-section has risen further, to 75. The sphere's plasmon needs ε₁ near −3.5 and a small ε₂.", "From 1.27 eV to 1.33 eV, ε₁ is negative for one polarisation and positive for another, and that is the widest of several such stretches. But to count as hyperbolic it has to be larger in size than ε₂ in both, and no such range is 0.05 eV wide. Within that stretch it comes nearest at 1.31 eV, where ε is −2.6 + 24i across c and 2.4 + 37i along c."]}, "run_times": {"this_property": ["r²SCAN single point with independent-particle optics (16 atoms, 320 k-points, 176 bands, k·p interpolation between the k-points): 2.6 min on 4 vCPUs (AMD EPYC)."]}}